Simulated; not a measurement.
{"formula": "C6H3Cl2OTl", "space_group": "P2_1/c", "property": "point defect", "of": {"defect": "N on O's site"}, "method": {"name": "r²SCAN+rVV10 supercell at one k-point, searched from several starting structures in PBEsol, corrected for its size, and set against HSE06's band edges", "program": "VASP 6.6.1, with our DFT code for the band edges and the permittivity, our DFT code for the search for higher spins, and pydefect 0.10.1 for the correction", "known_error": "Twenty-four acceptors' levels were 0.26 eV from measured ones on average, and mostly too deep, and localised holes were up to 0.8 eV too deep; formation energies were 0.5 eV off for Schottky and Frenkel pairs, nearly all in halides, and a like calculation of neutral oxygen vacancies was 0.8 eV off."}, "notes": ["The remaining notes are on the crystal's structure and ground state.", "The gap in r²SCAN+rVV10 is typically 20 to 30% too narrow, by our tests.", "With spin–orbit coupling a gap in r²SCAN+rVV10 is usually too narrow, so it needn't be nearer the real one than the gap without."], "caution": "Some of these results are doubtful; see the notes after them.", "values": {"host_band_gap_eV": 3.78, "stable_charges": null, "transition_levels": [{"charges": "+1/0", "above_valence_band_eV": null, "below_conduction_band_eV": null}, {"charges": "0/-1", "above_valence_band_eV": 1.86, "below_conduction_band_eV": 1.92, "kind": "hole localised at the defect"}], "formation_energy_with_fermi_level_at_valence_band_top_eV": {"+1": null, "0": 2.47, "-1": 4.33}, "formation_energy_with_fermi_level_in_mid_gap_eV": 2.44, "growth_for_these_energies": {"chemical_potentials_from_elements_at_0_K_eV": {"N": -1.03, "O": -2.18}, "in_equilibrium_with": ["the phases into which the crystal would decompose, in its place", "N₂ gas at 1000 K and 1 bar", "solid (H₃O)Cl from the Materials Project", "solid NH₄Cl from the Materials Project", "solid (H₃O)Cl·2H₂O from the Materials Project"]}, "unpaired_electrons": {"+1": null, "0": 1, "-1": 0}}, "structure": {"cell": {"a": 3.808, "b": 19.86, "c": 9.657, "beta": 94.3}, "sites": [["Tl", "4e", 0.24, 0.0747, 0.0988], ["H", "4e", 0.1439, 0.6797, 0.5725], ["H", "4e", 0.2098, 0.1124, 0.4858], ["H", "4e", 0.4064, 0.2311, 0.5197], ["C", "4e", 0.2848, 0.6643, 0.6691], ["C", "4e", 0.3582, 0.7107, 0.7741], ["C", "4e", 0.3549, 0.1275, 0.5816], ["C", "4e", 0.3863, 0.5963, 0.6866], ["C", "4e", 0.4293, 0.0803, 0.6851], ["C", "4e", 0.4622, 0.194, 0.6004], ["O", "4e", 0.3197, 0.5519, 0.5871], ["Cl", "4e", 0.2097, 0.7068, 0.2471], ["Cl", "4e", 0.282, 0.5021, 0.1583]], "relaxed_in": "r²SCAN+rVV10", "starting_structure": "a measured one from the Crystallography Open Database"}, "ground_state": {"method": "r²SCAN+rVV10", "program": "our DFT code", "energy_above_hull_meV_per_atom": 339, "magnetic_order": "none"}, "notes_on_the_results": {"notes": ["Charges from +1 to −1 were calculated, in a supercell of 156 atoms whose images lie 10.6 Å apart. There, at one mean-value k-point, away from Γ, VASP relaxed nine defect structures with PBEsol, and then, with r²SCAN+rVV10, the best at each charge that the defect held. A relaxation stops, often at its first step in the second functional, once it is predicted to gain under 4 meV more in the first or 8 meV in the second, and that gain is counted. One that runs out of steps may have up to 50 meV left. The size correction (after Kumagai and Oba) uses a static permittivity taken as 4.3 to 5.6 by axis. In our DFT code's perturbation theory with r²SCAN a polar vibration is too near zero in frequency to fix the permittivity, and that vibration is taken as real and very soft.", "Aligned by the mean electrostatic potential, HSE06's valence-band top lies 0.34 eV below r²SCAN+rVV10's, and its conduction-band bottom 0.28 eV above r²SCAN+rVV10's, whose gap is 3.16 eV with the supercell's settings. These values leave out spin–orbit coupling, which narrows the ground state's gap by 0.20 eV. Unless it is said below, a deep level stays put while those edges move, so its depth changes by that edge's shift.", "The level (+1/0) isn't settled, since if the localised hole comes out too deep, it comes out too near the valence band. At the level (0/−1) the hole is localised on and around one N (one with 1 C and 3 Tl neighbours). Its energy is taken from the orbital that it empties, in the distorted cell with that orbital filled, since r²SCAN would spread it out, and moves with the valence-band top from r²SCAN to HSE06. In our tests holes that spread this far over their neighbours came out 0.2 to 0.3 eV too deep in a cell of the usual size.", "At a charge of −1, it has 1 C at 1.35 Å, where O had 1 C at 1.32 Å. At a charge of +1, with two unpaired electrons and 44% of the atoms' spin on one N, it has 1 C at 1.32 Å, where O had 1 C at 1.32 Å. At a charge of 0 the defect has the localised hole. 36% of its orbital is on one N, with 38% in all on three C and 8% on one Tl nearby. The N's bond to C, of 1.35 Å, shortens by 0.02 Å, and its 3 bonds to Tl, of 2.40 to 2.50 Å, lengthen by between 0.06 and 0.15 Å.", "By these energies the crystal can't form from Cl₂, H₂ and O₂ at 1000 K and 1 bar (−1.20 eV for Cl, −0.71 eV for H and −1.10 eV for O), so, of the growths that its competing phases allow, the one that needs the least of those gases is taken, whether or not it is the best. These energies put the crystal 339 meV per atom above its competing phases of other formulas, so it is taken as level with them, which narrows the chemical potentials' range or fixes them.", "Where a closed shell's last filled and first empty orbitals lay close in energy and were at least partly localised, our DFT code relaxed it in r²SCAN+rVV10 both without spin and as a triplet. For the charge of +1, where they lay 0.03 eV apart, the triplet was then relaxed in VASP too, and there it lies 0.27 eV lower than the closed shell, and so takes its place. No state with opposed spins and no net moment was sought.", "The following capture's numbers are only for information, and aren't settled, since the carrier is loosely trapped, and in GaN such a one's emission came out 0.8 eV too low. At a charge of 0 the defect can capture an electron from the conduction-band bottom, which frees 1.92 eV. The atoms then move, by 3.4 amu^½ Å in mass-weighted distance, and give 0.34 eV to phonons, so the emission peaks at 1.58 eV. Of that relaxation, 0.14 eV is the correction for the cell's size, mostly for the ions' polarisation beyond it. The motion and its forces are only those within the cell. By the forces that set off that motion, the phonons' mean energy is 66 meV, and so the Huang–Rhys factor is 5.2. That makes the band 0.35 eV wide at half its height in the cold, and 0.38 eV at 300 K. The two states' parabolas cross 1.8 eV up, which is the classical barrier to capture without light. Any error in HSE06's gap passes into these energies.", "This method gives each carrier all of its band edge's move from r²SCAN to HSE06, or none of it, though a carrier may really take a part. Carriers that several atoms near the defect share are given none, which may leave the calculated state too low at a charge of +1. That leaves the list of stable charges and the level (+1/0) unsettled.", "By this method a hole also traps itself in the perfect crystal, by 0.31 eV, so no more than the rest of its depth binds it to the defect.", "No growth is in equilibrium with so unstable a crystal. Its own atoms' chemical potentials are on average 0.34 eV higher than those that are used, and one element's may be many times that, which would shift the formation energies, but not the levels.", "By this method, the last hole at a charge of +1 is bound hardly more deeply, if at all, than one that traps itself in the perfect crystal, which gains 0.31 eV with its self-interaction avoided. So it may belong or pass to the host, and that charge may not be stable. Each charge's spin was chosen at a k-point that splits degenerate levels, and in PBEsol unless another came close there or a triplet was run as above, so a higher one may be the true one. Only the nearest neighbours are listed, so longer bonds may be left out. In such a compound of Tl, HSE06's gap may be too wide as well as too narrow, and the levels' depths err with it. The edges' error also passes into the formation energies of charged states, and of those with a shallow or localised carrier.", "With two or more holes, this defect may have a lower structure than the search found, since the atoms around it can then bond or move in more ways than were tried. So the values that this is likeliest to change aren't given, and the others are for the structures that were found."]}, "run_times": {"this_property": ["Our DFT code, r²SCAN single point, 2 runs (52 atoms): 10 s (16 k-points) and 22 s (54 k-points) on 16 vCPUs (AMD EPYC).", "Our DFT code, r²SCAN single point with band energies, 4 runs (52 atoms): from 15 s (28 k-points, bands at 4 k-points) to 24 s (16 k-points, bands at 48 k-points) on 16 vCPUs (AMD EPYC), summing to 81 s.", "Our DFT code, HSE06 single point with band energies (52 atoms, 10 k-points, bands at 5 k-points): 3.8 min on 32 vCPUs (AMD EPYC).", "Our DFT code, r²SCAN DFPT Γ-point phonons, permittivity and Born charges with their ground state (52 atoms, 16 k-points, further k-points of its own for the field's response): 4.2 min on 16 vCPUs (AMD EPYC).", "pydefect, finite-size charge corrections, 32 runs: 2 to 18 s each on 4 vCPUs, summing to 3.3 min.", "Our DFT code, r²SCAN+rVV10 relaxation of a supercell's atoms, to compare its spins (156 atoms, 1 k-point, 4 steps): 3.9 min on 4 vCPUs (Intel Xeon).", "Our DFT code, r²SCAN+rVV10 relaxation of a supercell's atoms, to compare its spins (156 atoms, 1 k-point, spin-polarised, 6 steps): 12 min on 16 vCPUs (Intel Xeon).", "Its runs, timed or not, include those on the perfect crystal, and any on an element, but not those behind its hull of competing phases."]}}